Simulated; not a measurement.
{"formula": "Ni4Pt3Zn", "space_group": "C2", "property": "magnetic ground state among collinear orders", "method": {"name": "r²SCAN", "program": "dft", "known_error": "On metals of V to Ni other than oxides and halides in our tests, it told rightly whether a magnet has a net moment or is an antiferromagnet in 82 of 96, made strong magnets' net moments 14% too large on average, and gave moments to 13 of 22 that have no magnetic order. Its competing phases and elements may have used any of our builds. Put on one zero, their energies agreed within 0.13 meV per atom in nine of ten, but about one magnetic run in fifty ended in another state."}, "notes": ["The moments are spins alone, and a site's is that within a sphere whose radius is about 0.4 of its atom's shortest bond.", "A label such as Ni1 counts that element's sites, in the structure's order.", "The values with spin–orbit coupling rest on a further run, with no atom moved and the spins started along c. All the others leave it out.", "Moments that are too large can reverse the polarisation's sign, as they do in iron.", "In our tests r²SCAN made most magnetic metals' net moments too large, a few by over half. A weak moment can be several times too large, and even a large one may not be real."], "caution": "Some of these results are doubtful; see the notes after them.", "structure": {"cell": {"a": 8.94, "b": 4.554, "c": 5.244, "beta": 105.71}, "sites": [["Ni", "4c", 0.0043, 0, 0.24], ["Ni", "4c", 0.2468, 0.8385, 0.1201], ["Pt", "2a", 0, 0.5065, 0], ["Pt", "4c", 0.2381, 0.8406, 0.6285], ["Zn", "2b", 0, 0.4837, 0.5]], "relaxed_in": "r²SCAN", "starting_structure": "a calculated one from the Alexandria database"}, "values": {"magnetic_order": "ferromagnetic", "kind_of_order_is_decided_in_this_method": true, "net_moment_μB_per_formula_unit": 3.61, "magnetisation_T": 0.41, "site_moments_μB": {"Ni1": 0.85, "Ni2": 0.77, "Pt1": 0.23, "Pt2": 0.25, "Zn": -0.03}, "spin_polarisation_at_fermi_level_percent": -67, "with_spin_orbit": {"sizes_of_spin_moments_μB": {"Ni": 0.79, "Pt": 0.23}, "net_spin_moment_μB_per_formula_unit": 3.55}, "without_it_on_the_same_k_points": {"sizes_of_spin_moments_μB": {"Ni": 0.83, "Pt": 0.25}, "net_spin_moment_μB_per_formula_unit": 3.71}, "list_of_orders": [{"order": "parallel spins", "energy_meV_per_magnetic_atom": 0}, {"order": "spins opposed in none of the Ni1–Ni1 pairs at 2.50 Å, none of the Ni1–Ni2 pairs at 2.52 Å, none of the Ni2–Ni2 pairs at 2.61 Å and all of the Ni1–Ni1 pairs at 2.75 Å", "energy_meV_per_magnetic_atom": 36}, {"order": "spins opposed in none of the Ni1–Ni1 pairs at 2.50 Å, none of the Ni1–Ni2 pairs at 2.52 Å, all of the Ni2–Ni2 pairs at 2.61 Å and all of the Ni1–Ni1 pairs at 2.75 Å", "energy_meV_per_magnetic_atom": 43}, {"order": "spins opposed in all of the Ni1–Ni1 pairs at 2.50 Å, none of the Ni1–Ni2 pairs at 2.52 Å, none of the Ni2–Ni2 pairs at 2.61 Å and all of the Ni1–Ni1 pairs at 2.75 Å", "energy_meV_per_magnetic_atom": 54}]}, "ground_state": {"method": "r²SCAN", "program": "dft", "energy_above_hull_meV_per_atom": 90}, "notes_on_the_results": {"notes": ["By their coarse meshes of k-points, the list's energies can be several meV off.", "The polarisation is averaged over about 0.1 eV, and is negative since it favours the minority spin.", "This is the lowest state found from 18 collinear starts. The list's distances and energies, per Ni, are from rougher runs with fewer k-points, on the structure relaxed from parallel spins. With the two compared states relaxed and with the full k-points, the best other state lies 34 meV per Ni higher. The list leaves out further states, from +45 up."]}}